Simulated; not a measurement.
{"formula": "Tl2CaFeCl6", "space_group": "P2_1/c", "property": "Bader charges", "method": {"name": "r²SCAN+U+rVV10 (U = 2.5 eV on Fe), with Bader's analysis of the density", "program": "our DFT code", "known_error": "In our tests on over 100 crystals, our DFT code's and VASP's mean charges of an element differed by 0.01 e in the median, and by about 0.3 e at most, in perchlorates, where our DFT code's match a calculation with all the electrons."}, "notes": ["A Bader charge is not an oxidation state: in a salt it's usually smaller, and in an alloy it also counts how the atoms share the space.", "Our own script averages the atoms' charges, and gives any maximum of the density on a bond between two like atoms of a non-metal or metalloid to those atoms.", "The values leave out spin–orbit coupling.", "The remaining notes are on the crystal's structure and ground state.", "In our tests on five chlorides and bromides, the gap in r²SCAN with a U was up to 1.5 eV too narrow.", "r²SCAN+U+rVV10 can choose the wrong magnetic order, or give one to a crystal that really has none."], "caution": "The crystal's structure or ground state is in some doubt; see the notes after the results.", "values": {"mean_charges_e": {"Tl": 0.77, "Ca": 1.59, "Fe": 1.39, "Cl": -0.75}, "mean_basin_volumes_Å3": {"Tl": 30.7, "Ca": 12.7, "Fe": 10.8, "Cl": 29.4}}, "structure": {"cell": {"a": 7.065, "b": 7.21, "c": 12.418, "beta": 124.34}, "sites": [["Tl", "4e", 0.2639, 0.052, 0.7531], ["Ca", "2a", 0, 0, 0], ["Fe", "2d", 0.5, 0, 0.5], ["Cl", "4e", 0.1971, 0.0039, 0.2594], ["Cl", "4e", 0.2466, 0.6917, 0.0305], ["Cl", "4e", 0.338, 0.2134, 0.0307]], "relaxed_in": "r²SCAN+U+rVV10 (U = 2.5 eV on Fe)", "starting_structure": "a calculated one from the Alexandria database"}, "ground_state": {"method": "r²SCAN+U+rVV10", "program": "our DFT code", "energy_above_hull_meV_per_atom": 20, "magnetic_order": "antiferromagnetic", "kind_of_order_is_decided_in_this_method": false}, "notes_on_the_results": {"notes": ["The remaining notes are on the crystal's structure and ground state.", "The magnetic order is undecided, since the lowest states are too close to rank with confidence. The spins lie 7.1 Å or more apart and hardly couple, so they would be paramagnetic at all but the lowest temperatures."]}, "run_times": {"this_property": ["Our DFT code, r²SCAN+U+rVV10 single point with Bader charges (40 atoms, 45 k-points, spin-polarised): 2.6 min on 16 vCPUs (Intel Xeon)."]}}